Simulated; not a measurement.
{"material": "C2/m Ta₂Te₃(20-1) on Im-3m Nb(110)", "family": "joints between two conductors", "design": {"substrate": "Nb", "film": "Ta2Te3", "fit": 1}, "method": "One abrupt interface between two stoichiometric slabs in vacuum, at 0 K, with the film strained to the substrate. Indices are on the axes of each space group's standard setting. Each crystal was relaxed beforehand in r²SCAN+rVV10 in VASP. The learned potential PET-MAD ranked its faces and endings, and with D3 chose the arrangement, and but for magnetic metals and some other magnets set the film's thinning and inner displacements and each slab's far face, which DFT holds as they are. r²SCAN+rVV10 in our DFT code (PAW, 480 eV, dipole correction) relaxed up to 6 Å on each side of the interface, and the same atoms of each slab alone, for up to three pairs of endings. The values are those of the pair with the highest work of separation less the cost of its two cuts, which is the potential's less what the bare slabs gain in DFT.", "check_against_measurements": {"summary": "The works were compared with published values for 30 pairs. The 6 pairs of solid elements, whose values rest on estimated surface energies, were 0.27 J/m² off (root mean square), but the 24 of a metal on a carbide, nitride or boride, mostly measured as liquid drops and then raised by 28% (the median by which the solid metals' calculated surface energies exceed their liquids' measured surface tensions), were 1.3 J/m² too high on average, and their differences hardly beat predicting none (1.15 against 1.26 J/m²). The work functions of 41 faces, nearly all of elements, were 0.31 eV off, and 0.11 eV too low on average. Works between other compounds, and the distance, are unchecked. About a fifth of the library was added after this comparison: most of its magnets, ordered alloys and semimetals, every crystal of over 24 atoms, and those with Pr, Nd or a noble gas.", "properties": {"work of separation": {"bar": "missed, with an error in a change of 1.18 J/m², against a bar of 0.45 and 1.44 for predicting no change", "least_change_taken_as_resolved": "1.45 J/m²"}, "contact potential": {"bar": "missed, with an error in a change of 0.41 eV, against a bar of 0.30 and 0.82 for predicting no change", "least_change_taken_as_resolved": "0.45 eV"}}}, "warnings": ["Nothing tests how far the two crystals would react in time, or whether this interface could be grown. Other faces, endings or oxygen contents can give very different values."], "substrate": {"formula": "Nb", "space_group": "Im-3m", "lattice_lengths_A": [3.294, 3.294, 3.294], "face": "(110)", "cells_in_the_ending": 1, "outer_planes_before_relaxing": "Nb, Nb at 2.3 Å", "bare_work_function_eV": 4.65}, "film": {"formula": "Ta2Te3", "space_group": "C2/m", "lattice_lengths_A": [14.65, 3.519, 12.299], "face": "(20-1)", "cells_in_the_ending": 1, "outer_planes_before_relaxing": "Te, Te₂ at 0.8 Å, Ta at 1.9 Å, Ta at 2.3 Å", "on_the_relaxed_bare_face": "each element's outermost atom lies at a depth of 0.0 Å for Te and 1.9 Å for Ta", "note": "The lattice lengths are the unstrained crystal's, and the bare levels the strained film's.", "bare_work_function_eV": 4.87}, "fit": "3 cells of Ta₂Te₃(20-1) on 15 of Nb(110), with [010] along [3-35], in 115.1 Å² and 135 atoms; the film is strained by +3.8% and +2.3% in the plane and −2.3% along its normal", "values": {"work_of_separation_J_per_m2": 1.57, "shortest_distance_across_A": 2.68, "contact_potential_eV": 0.21}, "standard_errors": {}, "definitions": {"work_of_separation_J_per_m2": "The energy to part the interface into two relaxed slabs, with the film still strained.", "shortest_distance_across_A": "The shortest distance between an atom of the substrate and one of the film.", "contact_potential_eV": "The film's work function less the substrate's, on the bare faces that join."}, "search": ["the learned potential PET-MAD, with D3's dispersion, relaxed 32 placings, and has a work of separation of 1.73 J/m² for this one", "Ta₂Te₃ ends, before relaxing and in one cell of its face, in Te, Te₂ at 0.8 Å, Ta at 1.9 Å, Ta at 2.3 Å"], "other_endings": [], "bonding": "shortest distance across 2.68 Å (Te–Nb, the film's atom first); contacts within 1.17 times their covalent radii and 0.7 Å of both atoms' shortest: Te–Nb 20.9 per nm² at 2.68–3.44 Å", "structure": {"cell_A": [[-0.951, 10.759, 0.0], [-10.461, -2.69, 0.0], [0.0, 0.0, 38.4]], "symbols": "Nb Nb Nb Nb Nb Nb Nb Nb Nb Nb Nb Nb Nb Nb Nb Nb Nb Nb Nb Nb Nb Nb Nb Nb Nb Nb Nb Nb Nb Nb Nb Nb Nb Nb Nb Nb Nb Nb Nb Nb Nb Nb Nb Nb Nb Nb Nb Nb Nb Nb Nb Nb Nb Nb Nb Nb Nb Nb Nb Nb Nb Nb Nb Nb Nb Nb Nb Nb Nb Nb Nb Nb Nb Nb Nb Te Te Te Ta Ta Ta Ta Te Te Te Te Te Te Ta Ta Ta Ta Te Te Te Te Te Te Ta Ta Ta Ta Te Te Te Te Te Te Ta Ta Ta Ta Te Te Te Te Te Te Ta Ta Ta Ta Te Te Te Te Te Te Ta Ta Ta Ta Te Te Te", "substrate_atoms": 75, "positions_from_the_learned_potential_A": [[-8.56, -0.0, 7.63], [-7.61, 1.34, 9.86], [-8.56, 0.0, 12.2], [-7.62, 1.38, 14.55], [-8.6, -0.05, 16.82], [-9.51, 2.69, 7.63], [-8.56, 4.03, 9.86], [-9.51, 2.69, 12.2], [-8.57, 4.04, 14.6], [-9.46, 2.68, 16.87], [-10.46, 5.38, 7.63], [-9.51, 6.72, 9.86], [-10.46, 5.38, 12.2], [-9.55, 6.71, 14.6], [-10.41, 5.36, 17.02], [-5.71, -0.0, 7.63], [-4.76, 1.34, 9.86], [-5.71, -0.0, 12.2], [-4.73, 1.36, 14.61], [-5.82, -0.01, 16.66], [-6.66, 2.69, 7.63], [-5.71, 4.03, 9.86], [-6.66, 2.69, 12.2], [-5.7, 3.98, 14.52], [-6.66, 2.7, 16.9], [-7.61, 5.38, 7.63], [-6.66, 6.72, 9.86], [-7.61, 5.38, 12.2], [-6.74, 6.67, 14.39], [-7.59, 5.4, 16.84], [-8.56, 8.07, 7.63], [-6.66, -1.35, 9.86], [-8.56, 8.07, 12.2], [-6.74, -1.33, 14.45], [-8.61, 8.06, 16.91], [-2.86, -0.0, 7.63], [-1.9, 1.34, 9.86], [-2.85, -0.0, 12.2], [-1.9, 1.3, 14.6], [-2.87, -0.08, 17.07], [-3.81, 2.69, 7.63], [-2.86, 4.03, 9.86], [-3.8, 2.69, 12.2], [-2.79, 4.01, 14.51], [-3.74, 2.78, 16.93], [-4.76, 5.38, 7.63], [-3.81, 6.72, 9.86], [-4.75, 5.38, 12.2], [-3.71, 6.79, 14.41], [-4.67, 5.48, 16.42], [-5.71, 8.07, 7.63], [-4.76, 9.41, 9.86], [-5.71, 8.07, 12.2], [-4.72, 9.48, 14.52], [-5.84, 8.07, 16.4], [-0.95, 10.76, 7.63], [-9.51, -1.35, 9.86], [0.0, 0.0, 12.2], [-9.53, -1.35, 14.53], [-0.95, 10.72, 16.86], [-0.95, 2.69, 7.63], [-10.46, 1.34, 9.86], [-0.95, 2.69, 12.2], [-10.45, 1.35, 14.52], [-0.93, 2.68, 16.78], [-1.9, 5.38, 7.63], [-0.95, 6.72, 9.86], [-1.9, 5.38, 12.2], [-0.9, 6.73, 14.61], [-1.82, 5.39, 16.83], [-2.86, 8.07, 7.63], [-1.9, 9.41, 9.86], [-2.85, 8.07, 12.2], [-1.88, 9.39, 14.63], [-2.82, 8.01, 16.9], [-0.88, 1.47, 30.77], [-8.79, 8.03, 30.05], [-4.45, -0.63, 29.94], [-1.77, -0.42, 28.91], [-9.69, -1.09, 28.51], [-6.7, -0.83, 28.19], [-4.15, 1.2, 27.86], [-1.5, 1.42, 26.82], [-9.19, 7.99, 26.66], [-5.0, -0.69, 25.98], [-1.28, 10.52, 23.59], [-7.55, -0.88, 22.96], [-4.15, 1.24, 22.89], [-1.43, 1.48, 21.69], [-10.07, 7.97, 21.37], [-6.43, 1.03, 21.17], [-3.43, -0.5, 20.86], [-1.84, 10.49, 19.56], [-7.89, -0.9, 19.56], [-4.73, 1.16, 18.99], [-1.51, 8.65, 30.77], [-8.47, 4.44, 30.05], [-5.08, 6.54, 29.94], [-2.4, 6.76, 28.91], [-10.32, 6.09, 28.51], [-7.33, 6.34, 28.19], [-4.79, 8.37, 27.86], [-2.13, 8.59, 26.82], [-8.87, 4.41, 26.66], [-5.64, 6.49, 25.98], [-0.96, 6.93, 23.59], [-8.19, 6.32, 22.94], [-4.75, 8.39, 22.88], [-2.06, 8.63, 21.66], [-9.77, 4.39, 21.36], [-7.01, 8.22, 21.11], [-4.06, 6.65, 20.83], [-1.47, 6.89, 19.47], [-8.54, 6.28, 19.53], [-5.17, 8.39, 18.98], [-1.2, 5.06, 30.77], [-8.15, 0.85, 30.05], [-4.77, 2.95, 29.94], [-2.09, 3.17, 28.91], [-10.01, 2.5, 28.51], [-7.01, 2.76, 28.19], [-4.47, 4.78, 27.86], [-1.81, 5.01, 26.82], [-8.55, 0.82, 26.66], [-5.32, 2.9, 25.98], [-0.65, 3.35, 23.59], [-7.91, 2.73, 22.96], [-4.46, 4.82, 22.87], [-1.74, 5.06, 21.63], [-9.44, 0.75, 21.39], [-6.76, 4.62, 21.13], [-3.77, 3.07, 20.84], [-1.19, 3.28, 19.53], [-8.25, 2.67, 19.56], [-5.05, 4.72, 18.98]], "relaxed_positions_A": [[-8.56, -0.0, 7.63], [-7.61, 1.34, 9.86], [-8.56, 0.0, 12.2], [-7.65, 1.39, 14.54], [-8.66, -0.01, 16.83], [-9.51, 2.69, 7.63], [-8.56, 4.03, 9.86], [-9.51, 2.69, 12.2], [-8.59, 4.05, 14.57], [-9.49, 2.7, 16.86], [-10.46, 5.38, 7.63], [-9.51, 6.72, 9.86], [-10.46, 5.38, 12.2], [-9.56, 6.72, 14.56], [-10.42, 5.34, 17.0], [-5.71, -0.0, 7.63], [-4.76, 1.34, 9.86], [-5.71, 0.0, 12.2], [-4.74, 1.34, 14.56], [-5.84, -0.02, 16.69], [-6.66, 2.69, 7.63], [-5.71, 4.03, 9.86], [-6.66, 2.69, 12.2], [-5.7, 3.99, 14.51], [-6.67, 2.67, 16.9], [-7.61, 5.38, 7.63], [-6.66, 6.72, 9.86], [-7.61, 5.38, 12.2], [-6.75, 6.68, 14.39], [-7.61, 5.38, 16.82], [-8.56, 8.07, 7.63], [-6.66, -1.35, 9.86], [-8.56, 8.07, 12.2], [-6.76, -1.32, 14.45], [-8.65, 8.07, 16.96], [-2.86, -0.0, 7.63], [-1.9, 1.34, 9.86], [-2.85, 0.0, 12.2], [-1.88, 1.29, 14.55], [-2.86, -0.1, 17.04], [-3.81, 2.69, 7.63], [-2.86, 4.03, 9.86], [-3.8, 2.69, 12.2], [-2.79, 4.01, 14.49], [-3.75, 2.78, 16.84], [-4.76, 5.38, 7.63], [-3.81, 6.72, 9.86], [-4.75, 5.38, 12.2], [-3.73, 6.78, 14.41], [-4.7, 5.5, 16.45], [-5.71, 8.07, 7.63], [-4.76, 9.41, 9.86], [-5.71, 8.07, 12.2], [-4.73, 9.48, 14.5], [-5.86, 8.1, 16.39], [-0.95, 10.76, 7.63], [-9.51, -1.35, 9.86], [0.0, 0.0, 12.2], [-9.54, -1.35, 14.51], [-0.97, 10.69, 16.85], [-0.95, 2.69, 7.63], [-10.46, 1.34, 9.86], [-0.95, 2.69, 12.2], [-10.48, 1.35, 14.5], [-0.95, 2.69, 16.8], [-1.9, 5.38, 7.63], [-0.95, 6.72, 9.86], [-1.9, 5.38, 12.2], [-0.92, 6.72, 14.57], [-1.83, 5.36, 16.89], [-2.86, 8.07, 7.63], [-1.9, 9.41, 9.86], [-2.85, 8.07, 12.2], [-1.88, 9.39, 14.59], [-2.83, 8.0, 16.91], [-0.85, 1.49, 30.77], [-8.76, 8.04, 30.06], [-4.42, -0.62, 29.95], [-1.74, -0.4, 28.91], [-9.66, -1.07, 28.52], [-6.67, -0.82, 28.2], [-4.12, 1.21, 27.86], [-1.46, 1.43, 26.82], [-9.15, 8.01, 26.66], [-4.97, -0.67, 25.99], [-1.25, 10.53, 23.6], [-7.55, -0.87, 22.93], [-4.19, 1.24, 22.87], [-1.44, 1.48, 21.72], [-10.05, 7.97, 21.35], [-6.42, 1.04, 21.13], [-3.41, -0.48, 20.83], [-1.83, 10.53, 19.57], [-7.88, -0.9, 19.5], [-4.67, 1.19, 18.96], [-1.48, 8.66, 30.77], [-8.44, 4.45, 30.06], [-5.05, 6.55, 29.95], [-2.37, 6.77, 28.91], [-10.29, 6.1, 28.52], [-7.3, 6.36, 28.2], [-4.76, 8.38, 27.86], [-2.1, 8.61, 26.82], [-8.84, 4.42, 26.66], [-5.6, 6.5, 25.99], [-0.93, 6.95, 23.6], [-8.21, 6.33, 22.91], [-4.79, 8.38, 22.81], [-2.07, 8.65, 21.68], [-9.73, 4.42, 21.34], [-7.04, 8.24, 21.08], [-4.02, 6.64, 20.77], [-1.42, 6.93, 19.46], [-8.54, 6.3, 19.47], [-5.16, 8.4, 18.97], [-1.16, 5.07, 30.77], [-8.12, 0.87, 30.06], [-4.73, 2.97, 29.95], [-2.05, 3.18, 28.91], [-9.97, 2.51, 28.52], [-6.98, 2.77, 28.2], [-4.44, 4.8, 27.86], [-1.78, 5.02, 26.82], [-8.52, 0.83, 26.66], [-5.29, 2.91, 25.99], [-0.62, 3.36, 23.6], [-7.91, 2.73, 22.94], [-4.5, 4.82, 22.83], [-1.75, 5.07, 21.66], [-9.39, 0.75, 21.37], [-6.79, 4.62, 21.12], [-3.73, 3.07, 20.83], [-1.14, 3.3, 19.57], [-8.26, 2.67, 19.53], [-5.06, 4.69, 18.98]], "largest_force_eV_per_A": 0.051}, "run_times": ["structure search with the learned potential PET-MAD and D3 (135 atoms): 104 s on 16 vCPUs (Intel Xeon).", "r²SCAN+rVV10 relaxation of a slab in our DFT code, 3 runs (60 to 135 atoms): 26 to 343 s each on 16 vCPUs (AMD EPYC).", "r²SCAN+rVV10 single point of a slab in our DFT code (135 atoms): 285 s on 60 vCPUs (AMD EPYC).", "r²SCAN+rVV10 single point of a slab in our DFT code, 2 runs (60 to 75 atoms): 32 to 154 s each on 16 vCPUs (AMD EPYC, Intel Xeon)."]}